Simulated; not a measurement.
{"formula": "LaNb7O12", "space_group": "P2_1/c", "property": "orbital make-up of the electronic states", "method": {"name": "r²SCAN, with Löwdin's projections of the states", "program": "our DFT code", "known_error": "In our tests on 61 crystals, our DFT code and VASP agreed within 0.05 eV on a centre and 1 point on a share nine times in ten, but another choice of orbitals often changes a share by 10 to 60% of itself, and typically moves a centre by 0.1 eV, or by 0.3 for an early metal's d and 0.7 for a metal's p."}, "notes": ["Our DFT code projects the states on free atoms' orbitals, made orthogonal by Löwdin's method, and our own script averages over energy, so counts and shares are approximate.", "A shell's centre is the mean energy of the middle 80% of its filled states, over all its element's atoms, and its marks are the means around their 10% and 90% points. Its count includes its share of the bonds, so a formally empty shell has one too.", "What a shell has below the lowest energy that is counted, as in the 2s bands of N, O and F, is left out, so its count can be short.", "Energies are from the valence-band top, and states are counted down to −12 eV. A shell may have gaps between its marks, so its centre is a mean and needn't be a level. Weight in a distant band can pull a mark far out, and the centre too.", "The shares of the highest filled and the lowest empty state are means over any states that are degenerate with them. Those within 0.3 eV can differ, since a flatter band nearby can outweigh that state.", "The rest of the states lies in shells that aren't named, such as most elements' outer s, or in no orbital, as between the atoms. Most metals' empty p shells aren't projected on, so their neighbours' counts and shares take in part of that weight.", "The d shell of La is wide enough to take in part of the neighbours' states, so its weight in the filled states can be too high.", "The f shell of La is empty in the free atom, so its count is mixed in from other states, and its weight in the filled states depends much on the projection."], "structure": {"cell": {"a": 10.797, "b": 9.226, "c": 10.341, "beta": 104.35}, "sites": [["La", "4e", 0.3335, 0.017, 0.0508], ["Nb", "4e", -0.0001, 0.1146, 0.8398], ["Nb", "4e", 0.1489, 0.6273, 0.9613], ["Nb", "4e", 0.1553, 0.1254, 0.6176], ["Nb", "4e", 0.2799, 0.1159, 0.4075], ["Nb", "4e", 0.2824, 0.6235, 0.2324], ["Nb", "4e", 0.4118, 0.6343, 0.0319], ["Nb", "4e", 0.419, 0.1192, 0.6846], ["O", "2a", 0, 0, 0], ["O", "2c", 0, 0, 0.5], ["O", "4e", 0.0043, 0.2323, 0.6839], ["O", "4e", 0.1363, 0.741, 0.621], ["O", "4e", 0.1388, 0.5056, 0.7839], ["O", "4e", 0.1508, 0.0089, 0.7937], ["O", "4e", 0.1508, 0.236, 0.9541], ["O", "4e", 0.2809, 0.7291, 0.4208], ["O", "4e", 0.2912, 0.2313, 0.2206], ["O", "4e", 0.4139, 0.7304, 0.6873], ["O", "4e", 0.4238, 0.2491, 0.0186], ["O", "4e", 0.4292, 0.502, 0.3562], ["O", "4e", 0.4309, 0.5007, 0.8621]], "relaxed_in": "r²SCAN", "starting_structure": "a calculated one from the Materials Project"}, "values": {"filled_shells": {"La 5d": {"electrons_per_atom": 1.0, "centre_eV": -5.5, "lower_mark_eV": -7.0, "upper_mark_eV": -2.8}, "La 4f": {"electrons_per_atom": 0.2, "centre_eV": -4.23, "lower_mark_eV": -6.2, "upper_mark_eV": -0.8}, "Nb 4d": {"electrons_per_atom": 3.2, "centre_eV": -3.47, "lower_mark_eV": -7.2, "upper_mark_eV": -0.5}, "O 2p": {"electrons_per_atom": 4.9, "centre_eV": -5.21, "lower_mark_eV": -7.1, "upper_mark_eV": -3.5}}, "shares_within_0.3_eV_of_the_valence_band_top_percent": {"Nb 4d": 79, "O 2p": 15, "La 5d": 1, "the rest": 5}, "shares_within_0.3_eV_of_the_conduction_band_bottom_percent": {"Nb 4d": 82, "O 2p": 13, "La 4f": 1, "La 5d": 1, "the rest": 3}, "shares_of_the_highest_filled_state_percent": {"Nb 4d": 74, "O 2p": 18, "La 5d": 1, "the rest": 7}, "shares_of_the_lowest_empty_state_percent": {"Nb 4d": 81, "O 2p": 14, "La 5d": 1, "the rest": 3}}, "ground_state": {"method": "r²SCAN", "program": "our DFT code", "energy_above_hull_meV_per_atom": 0, "magnetic_order": "none"}, "notes_on_the_results": {"notes": ["The remaining notes are on the crystal's structure and ground state.", "At its size, the gap in r²SCAN is typically 20 to 40% too narrow, by our tests, and can be under half the real one."]}, "run_times": {"this_property": ["Our DFT code, r²SCAN single point with density of states (80 atoms, 36 k-points, 6×6×6 k-mesh for the density of states): 8.7 min on 16 vCPUs (AMD EPYC)."]}}